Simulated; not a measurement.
{"property": "core-level binding energies and their shifts (XPS)", "surface": "α-cristobalite SiO₂(101) with 4.9 single silanols per nm²", "species": "What this step leaves on the surface.", "step": "Oxidant's insertion, on α-cristobalite SiO₂(101) with 4.9 single silanols per nm²: first SiH₂(NHtBu)₂ binds at O–H and loses NHtBu as tBuNH₂; and in this step O₃ enters the grafted atom's bond to H", "equation": "O–SiH₂(NHtBu)* + O₃ → O–SiH(NHtBu)(OOOH)*", "notation": "A star marks what is bound to the surface. The atoms before a grafted atom count the surface's hydrogens that its ligands have taken, and it may be bonded to more. NHtBu is tert-butylamido.", "molecules": ["SiH₂(NHtBu)₂, bis(tert-butylamino)silane (BTBAS)", "O₃, ozone"], "structure_from": "r²SCAN+rVV10 in our DFT code relaxed it, after a search with a learned potential. In that functional the step's energy is -3.99 eV, where a negative one is downhill. That doesn't show that the step occurs, and the product may have lower forms.", "slab": "The slab was cut from the bulk crystal, with two sheets of tetrahedra. Its lowest layers are held at the bulk's places, and their cut bonds are capped with H. Its top was annealed with the learned potential PET-MAD-S 1.6, and r²SCAN+rVV10 then chose among several forms. Here its cell has 67 O, 33 Si, 27 H, 4 C and N in all, on 1.63 nm², which makes 0.61 of the added species per nm².", "definition": "A binding energy is the energy that takes one electron out of that atom's core shell, with the other electrons relaxed and the nuclei held, as in the main line of an X-ray photoelectron spectrum (XPS). It counts from the clean face's vacuum level, with the substrate's own lines held where they are on the clean face, as spectra are aligned in practice. A measured spectrum counts from the sample's Fermi level, and so lies several eV lower, so it's the distances between the lines here, the substrate's included, that compare with one. A shift is this line less the other, so that a positive one is a higher binding energy. Its initial-state part is the change in the depth of the shell's Kohn–Sham level without a hole, and its final-state part is the rest, which is negative where the hole is better screened. Satellites, multiplets and vibrations are left out.", "method": "Plane-wave PAW DFT in VASP 6.6.1, in r²SCAN, HSE06 and PBEsol, all on that one structure, with a cutoff of 450 eV, real-space projectors, Gaussian smearing of 0.05 eV, the Γ point, and the Coulomb kernel cut off across the vacuum. The PAW files are O, Si_GW, H, C and N_GW. Each energy is the difference of two self-consistent total energies, with and without the hole (ΔSCF). The hole is spherical and has no spin, and the rest of the core is frozen. The runs have no spin. The electron leaves the slab. Our own classical correction turns the thin slab, with a hole in every cell, into a thick solid with one hole. It treats the hole as a charge in a layered dielectric (after Komsa and Pasquarello, Phys. Rev. Lett. 110, 095505, 2013), whose permittivity is the slab's own answer to a field in r²SCAN. With a hole the bands' fillings are held, with few or no empty bands, so VASP's warnings of too few bands and of their order are expected. The energy is minimised until a step gains under 3 meV, or for at most 16 steps (twice, if those still gain over 30), in PBEsol from the ground state's orbitals, and then in each other functional from the last one's. That aims at the state which grows out of the ground state, though where the hole pulls an empty level down, electrons can drift into it. Charges are Bader's, from critic2, and count the hole's own. They're only a rough guide to a shift, since a hole makes its atom's basin swell, and the border between two atoms of one element moves easily. So a species' gain of Bader electrons overstates what the hole draws from the slab, most of all where its atom is bonded to the surface. A bond here is a distance within about 0.4 Å of the sum of two covalent radii. For H that is 0.3 Å, so a line's fragment may be named without an H that bridges to the surface.", "scale": "The calculation gives only differences, so each functional is made to match one measured line of each element, which no shift depends on: Si 2p3/2 at 107.1 eV in SiH4 gas (our estimate from the 107.3 eV that Ozaki et al., 2016 give for Si 2p, which we take for the doublet's centre); O 1s at 539.9 eV in H2O gas (as given by Ozaki et al., 2016); N 1s at 405.52 eV in NH3 gas (as given by Jana and Herbert, 2023); C 1s at 290.84 eV in CH4 gas (as given by Wang and Chong, 2025).", "known_errors": "Our lab check was on OH, water and small molecules on oxides, half of them on TiO₂. r²SCAN missed 14 measured shifts between two lines of one element in one sample by 0.30 eV on average, or 11% of their mean size (HSE06 by 0.31 eV and PBEsol by 0.29 eV), and by 1.1 at most, and had the right sign in 14 of the 14 of 0.2 eV or more. It missed 4 distances between lines of unlike elements by 0.34 eV on average, or 0.16% (HSE06 by 0.26 eV and PBEsol by 0.53 eV), and by 0.5 at most. That met our own marks. It had no case like this one, with such a species on this sort of substrate, so these values' errors may be larger. On the molecules by which we chose the PAW files, r²SCAN's shifts differed on average from those of all-electron PySCF, whose whole core relaxes, by 0.18 eV for Si (7%; 6 molecules; 0.11 eV in the final-state part alone), 0.03 eV for O (2%; 8 molecules; 0.05 eV in the final-state part alone), 0.04 eV for N (1%; 8 molecules; 0.02 eV in the final-state part alone) and 0.05 eV for C (1%; 10 molecules; 0.03 eV in the final-state part alone). In tests on a few insulators and semiconductors, a line moved by 0.03 eV on average and 0.16 at most with the holes twice as far apart, at the same coverage (21 holes, in PBEsol); by 0.03 eV on average and 0.10 at most with a thicker slab (9 holes, in PBEsol); by 0.01 eV on average and 0.08 at most with a finer k-mesh (15 holes, in PBEsol); by 0.03 eV on average and 0.13 at most with a cutoff of 600 eV and exact projectors (9 holes, in r²SCAN). Between our thin slabs of one compound, the distance of the substrate's own lines from each other varies by up to about 0.4 eV (0.7 in SrTiO₃). No shift of a surface species from a free molecule was checked against measurements, and such a one also has the error of the face's vacuum level. The lines are for this coverage, and include the field of the species in the other cells. In three PBEsol tests outside metals, a quarter of the coverage moved a line by 0.14 to 0.37 eV, or 14 to 27% of the species' change to the vacuum level. A line also depends on its structure: bonds 0.02 Å shorter moved one molecule's Hf 4f by 0.22 eV.", "substrate": {"about": "Its own lines are of a hole on one atom near the clean slab's middle, which is only 4 Å under its outermost atoms, moved by their initial-state shifts to the mean of that element's atoms there.", "binding_energy_eV": {"Si 2p3/2": {"r²SCAN": 108.64, "HSE06": 108.69, "PBEsol": 108.4}, "O 1s": {"r²SCAN": 537.97, "HSE06": 537.95, "PBEsol": 537.94}}, "electronic_permittivity_in_the_slab's_middle_in_r²SCAN": 2.2, "change_of_the_vacuum_level_from_the_clean_face's_in_r²SCAN_eV": -0.18}, "lines": [{"line": "Si 2p3/2", "atom": "Si1", "which_is": "Si in C4H12NO3Si, bonded to H, O and N, and to O of the surface", "atoms_like_it_with_itself": 1, "bond_lengths_ang": {"H": [1.47], "O": [1.67], "N": [1.74], "surface O": [1.61]}, "height_over_the_clean_face's_outermost_heavy_atom_ang": 1.5, "binding_energy_eV": {"r²SCAN": 107.85, "HSE06": 107.93, "PBEsol": 107.69}, "shifts": [{"from": "the substrate's own line", "eV": {"r²SCAN": -0.79, "HSE06": -0.76, "PBEsol": -0.71}, "initial-state_part_in_r²SCAN_eV": -0.61, "final-state_part_in_r²SCAN_eV": -0.18}, {"from": "free SiH2(NHtBu)2's Si bonded to 2 H and 2 N", "eV": {"r²SCAN": 1.58, "HSE06": 1.62, "PBEsol": 1.48}, "initial-state_part_in_r²SCAN_eV": 2.01, "final-state_part_in_r²SCAN_eV": -0.43}], "in_r²SCAN": {"bader_charge_without_and_with_the_hole_e": [3.02, 2.9], "species'_gain_of_bader_electrons_with_the_hole": 0.23, "correction_for_the_hole's_images_already_included_eV": 2.21}}, {"line": "O 1s", "atom": "O2", "which_is": "O in C4H12NO3Si, bonded to 2 O", "atoms_like_it_with_itself": 1, "bond_lengths_ang": {"O": [1.42, 1.46]}, "hydrogen_bonds": ["accepted from O, 2.27 Å from the H"], "height_over_the_clean_face's_outermost_heavy_atom_ang": 1.3, "doubt": "Its energy was slow to settle, probably as electrons drifted into a level that the hole pulls down. So every functional's value may include some or all of that transfer, and a measured line may be split, or lie higher. ", "binding_energy_eV": {"r²SCAN": 541.04, "HSE06": 541.18, "PBEsol": 541.08}, "shifts": [{"from": "the substrate's own line", "eV": {"r²SCAN": 3.07, "HSE06": 3.23, "PBEsol": 3.14}, "initial-state_part_in_r²SCAN_eV": 3.31, "final-state_part_in_r²SCAN_eV": -0.24}, {"from": "free O3's O bonded to 2 O", "eV": {"r²SCAN": -6.26, "HSE06": -6.34, "PBEsol": -6.17}, "initial-state_part_in_r²SCAN_eV": -4.28, "final-state_part_in_r²SCAN_eV": -1.98}], "in_r²SCAN": {"bader_charge_without_and_with_the_hole_e": [-0.06, 0.03], "species'_gain_of_bader_electrons_with_the_hole": 0.12, "correction_for_the_hole's_images_already_included_eV": 2.22}}, {"line": "N 1s", "atom": "N3", "which_is": "N in C4H12NO3Si, bonded to H, C and Si", "atoms_like_it_with_itself": 1, "bond_lengths_ang": {"H": [1.02], "C": [1.5], "Si": [1.74]}, "hydrogen_bonds": ["accepted from O, 1.62 Å from the H", "donated to O, 2.05 Å from the H"], "height_over_the_clean_face's_outermost_heavy_atom_ang": 1.2, "binding_energy_eV": {"r²SCAN": 404.2, "HSE06": 404.27, "PBEsol": 404.28}, "shifts": [{"from": "free SiH2(NHtBu)2's N bonded to H, C and Si", "eV": {"r²SCAN": 0.64, "HSE06": 0.71, "PBEsol": 0.62}, "initial-state_part_in_r²SCAN_eV": 1.36, "final-state_part_in_r²SCAN_eV": -0.72}], "in_r²SCAN": {"bader_charge_without_and_with_the_hole_e": [-1.56, -1.37], "species'_gain_of_bader_electrons_with_the_hole": 0.16, "correction_for_the_hole's_images_already_included_eV": 2.22}}, {"line": "C 1s", "atom": "C4", "which_is": "C in C4H12NO3Si, bonded to N and 3 C", "atoms_like_it_with_itself": 1, "bond_lengths_ang": {"N": [1.5], "C": [1.52, 1.53, 1.53]}, "height_over_the_clean_face's_outermost_heavy_atom_ang": 2.3, "binding_energy_eV": {"r²SCAN": 291.63, "HSE06": 291.71, "PBEsol": 291.7}, "shifts": [{"from": "free SiH2(NHtBu)2's C bonded to N and 3 C", "eV": {"r²SCAN": 0.22, "HSE06": 0.24, "PBEsol": 0.19}, "initial-state_part_in_r²SCAN_eV": 0.77, "final-state_part_in_r²SCAN_eV": -0.55}], "in_r²SCAN": {"bader_charge_without_and_with_the_hole_e": [0.38, -0.7], "species'_gain_of_bader_electrons_with_the_hole": 0.09, "correction_for_the_hole's_images_already_included_eV": 2.3}}, {"line": "O 1s", "atom": "O5", "which_is": "O in C4H12NO3Si, bonded to H and O", "atoms_like_it_with_itself": 1, "bond_lengths_ang": {"H": [1.0], "O": [1.42]}, "hydrogen_bonds": ["accepted from O, 1.71 Å from the H", "donated to O, 1.64 Å from the H"], "height_over_the_clean_face's_outermost_heavy_atom_ang": 1.6, "doubt": "Its energy was slow to settle, probably as electrons drifted into a level that the hole pulls down. So every functional's value may include some or all of that transfer, and a measured line may be split, or lie higher. ", "binding_energy_eV": {"r²SCAN": 539.46, "HSE06": 539.58, "PBEsol": 539.43}, "shifts": [{"from": "the substrate's own line", "eV": {"r²SCAN": 1.49, "HSE06": 1.63, "PBEsol": 1.48}, "initial-state_part_in_r²SCAN_eV": 1.74, "final-state_part_in_r²SCAN_eV": -0.25}, {"from": "free O3's O bonded to O", "eV": {"r²SCAN": -2.29, "HSE06": -2.17, "PBEsol": -2.35}, "initial-state_part_in_r²SCAN_eV": -0.84, "final-state_part_in_r²SCAN_eV": -1.45}], "in_r²SCAN": {"bader_charge_without_and_with_the_hole_e": [-0.62, -0.4], "species'_gain_of_bader_electrons_with_the_hole": 0.13, "correction_for_the_hole's_images_already_included_eV": 2.21}}, {"line": "O 1s", "atom": "O6", "which_is": "O in C4H12NO3Si, bonded to O and Si", "atoms_like_it_with_itself": 1, "bond_lengths_ang": {"O": [1.46], "Si": [1.67]}, "height_over_the_clean_face's_outermost_heavy_atom_ang": 2.3, "doubt": "Its energy was slow to settle, probably as electrons drifted into a level that the hole pulls down. So every functional's value may include some or all of that transfer, and a measured line may be split, or lie higher. ", "binding_energy_eV": {"r²SCAN": 538.78, "HSE06": 538.91, "PBEsol": 538.77}, "shifts": [{"from": "the substrate's own line", "eV": {"r²SCAN": 0.81, "HSE06": 0.96, "PBEsol": 0.83}, "initial-state_part_in_r²SCAN_eV": 1.25, "final-state_part_in_r²SCAN_eV": -0.44}, {"from": "free O3's O bonded to O", "eV": {"r²SCAN": -2.97, "HSE06": -2.84, "PBEsol": -3.01}, "initial-state_part_in_r²SCAN_eV": -1.33, "final-state_part_in_r²SCAN_eV": -1.64}], "in_r²SCAN": {"bader_charge_without_and_with_the_hole_e": [-0.81, -0.45], "species'_gain_of_bader_electrons_with_the_hole": 0.12, "correction_for_the_hole's_images_already_included_eV": 2.23}}, {"line": "C 1s", "atom": "C7", "which_is": "C in C4H12NO3Si, bonded to 3 H and C", "atoms_like_it_with_itself": 3, "bond_lengths_ang": {"H": [1.09, 1.09, 1.09], "C": [1.52]}, "height_over_the_clean_face's_outermost_heavy_atom_ang": 3.3, "binding_energy_eV": {"r²SCAN": 290.24, "HSE06": 290.26, "PBEsol": 290.22}, "shifts": [{"from": "free SiH2(NHtBu)2's C bonded to 3 H and C", "eV": {"r²SCAN": 0.08, "HSE06": 0.08, "PBEsol": 0.04}, "initial-state_part_in_r²SCAN_eV": 0.52, "final-state_part_in_r²SCAN_eV": -0.44}], "in_r²SCAN": {"bader_charge_without_and_with_the_hole_e": [0.01, -1.11], "species'_gain_of_bader_electrons_with_the_hole": 0.08, "range_of_the_like_atoms'_initial-state_shifts_from_this_one_eV": [-0.02, 0.03], "correction_for_the_hole's_images_already_included_eV": 2.37}}, {"line": "O 1s", "atom": "O8", "which_is": "surface O bonded to Si, and to Si of the species", "atoms_like_it_with_itself": 1, "bond_lengths_ang": {"Si": [1.61], "species Si": [1.61]}, "height_over_the_clean_face's_outermost_heavy_atom_ang": 0.0, "binding_energy_eV": {"r²SCAN": 538.04, "HSE06": 538.01, "PBEsol": 538.03}, "shifts": [{"from": "the substrate's own line", "eV": {"r²SCAN": 0.07, "HSE06": 0.06, "PBEsol": 0.09}, "initial-state_part_in_r²SCAN_eV": 0.04, "final-state_part_in_r²SCAN_eV": 0.03}], "in_r²SCAN": {"bader_charge_without_and_with_the_hole_e": [-1.62, -0.9], "correction_for_the_hole's_images_already_included_eV": 2.11}}], "agreement_of_the_functionals": {"shifts_whose_sign_they_agree_on": 10, "shifts_whose_sign_they_disagree_on": 0, "other_shifts_within_0.1_eV_of_zero_in_one_or_more": 2, "their_mean_span": "0.12 eV, or 7% of the shifts' mean size"}, "clean_face's_top_atoms'_binding_energies_in_r²SCAN_eV": ["O bonded to H and Si, 0.3 Å deep: 538.52", "Si bonded to 4 O, 1.4 Å deep: 108.74", "O bonded to 2 Si, 1.3 Å deep: 538.13", "Si bonded to 4 O, 1.8 Å deep: 108.64", "O bonded to 2 Si, 1.9 Å deep: 538.04", "Si bonded to 4 O, 2.3 Å deep: 108.73", "O bonded to 2 Si, 2.9 Å deep: 537.98", "Si bonded to 4 O, 2.9 Å deep: 108.63"], "structure": {"about": "In Å, with z along the outward normal. The atoms with lines are numbered, and the rest of the species and the slab's nearest atoms follow.", "cell_ang": [[12.857, 0.0, 0.0], [-2.052, 12.692, 0.0], [0.0, 0.0, 23.0]], "atoms": ["Si1 0.00 0.00 0.00", "O2 -1.45 2.05 -0.20", "N3 -1.15 -1.28 -0.27", "C4 -1.75 -2.12 0.82", "O5 -2.83 1.81 0.05", "O6 -0.67 1.31 0.78", "C7 -2.57 -1.23 1.75", "O8 0.52 0.40 -1.47", "H -3.03 1.09 -0.61", "H 1.12 -0.33 0.90", "C -0.66 -2.86 1.60", "C -2.66 -3.13 0.13", "H -1.12 -3.53 2.33", "H -0.05 -3.46 0.92", "H -0.02 -2.17 2.13", "H -3.35 -0.70 1.20", "H -3.04 -1.84 2.52", "H -1.94 -0.48 2.24", "H -3.14 -3.78 0.87", "H -2.09 -3.77 -0.55", "H -3.45 -2.64 -0.44", "H -0.72 -1.91 -0.95", "Si 0.62 1.14 -2.90", "H -2.35 -0.65 -1.16", "O -3.09 -0.15 -1.69", "H -3.30 3.17 -0.87", "O 0.66 -3.16 -1.80", "O 1.87 2.15 -2.83", "O 0.80 0.01 -4.05", "H 1.57 -3.04 -1.51", "O -0.73 1.95 -3.24", "O -3.74 3.83 -1.44", "O -3.61 -4.33 -2.86", "O -2.43 -1.97 -3.43", "Si -3.28 -0.61 -3.23", "O -1.08 -4.14 -3.55", "Si 0.46 -3.74 -3.32", "Si -2.55 -3.54 -3.80", "O 2.94 -1.23 -3.27", "Si 1.77 -1.23 -4.39"]}, "run_times": ["the ground state of a slab in VASP, in PBEsol and then r²SCAN and then HSE06, with its answer to a field (132 atoms): 2,550 s on 16 vCPUs (Intel Xeon).", "a core hole of a slab in VASP, in PBEsol and then r²SCAN and then HSE06, 8 runs (132 atoms): 789 to 1,539 s each on 16 vCPUs (AMD EPYC, Intel Xeon)."]}